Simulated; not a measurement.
{"formula": "GdNi2Hg", "space_group": "Pmma", "property": "magnetic ground state among collinear orders", "method": {"name": "r²SCAN", "program": "dft", "known_error": "On compounds whose moments are Gd's in our tests, it told rightly whether a magnet has a net moment or is an antiferromagnet in 74 of 88, and gave a net moment to 14 of the 68 antiferromagnets. Its competing phases and elements may have used any of our builds. Put on one zero, their energies agreed within 0.13 meV per atom in nine of ten, but about one magnetic run in fifty ended in another state."}, "notes": ["The moments are spins alone, and a site's is that within a sphere whose radius is about 0.4 of its atom's shortest bond.", "A label such as Ni1 counts that element's sites, in the structure's order.", "The values with spin–orbit coupling rest on a further run, with no atom moved and the spins started along c. All the others leave it out.", "Plain r²SCAN's moments in the antiferromagnetic metals that we tested were about right where the measured ones are large, but 1 to 2 μB too high where those are about 2 μB or less. Plain r²SCAN also gives moments, small or large, to many metals that have no magnetic order."], "caution": "Some of these results are doubtful; see the notes after them.", "values": {"magnetic_order": "antiferromagnetic", "kind_of_order_is_decided_in_this_method": false, "net_moment_μB_per_formula_unit": 0.0, "site_moments_μB": {"Gd": [7.04, -7.04], "Ni1": [0.21, -0.21], "Ni2": [0.13, -0.13]}, "with_spin_orbit": {"sizes_of_spin_moments_μB": {"Gd": 7.01, "Ni": 0.18}}, "without_it_on_the_same_k_points": {"sizes_of_spin_moments_μB": {"Gd": 7.04, "Ni": 0.18}}, "list_of_orders": [{"order": "parallel spins", "energy_meV_per_magnetic_atom": 0}, {"order": "the ground state's order (spins opposed in half of the Gd–Gd pairs at 3.99 Å, none at 4.65 Å and all at 7.04 Å)", "energy_meV_per_magnetic_atom": 0.1}, {"order": "spins opposed in 3/4 of the Gd–Gd pairs at 3.99 Å, half at 4.65 Å and none at 7.04 Å", "energy_meV_per_magnetic_atom": 12.8}, {"order": "spins opposed in 3/4 of the Gd–Gd pairs at 3.99 Å, half at 4.65 Å and all at 7.04 Å", "energy_meV_per_magnetic_atom": 13.7}, {"order": "spins opposed in all of the Gd–Gd pairs at 3.99 Å, none at 4.65 Å and all at 7.04 Å", "energy_meV_per_magnetic_atom": 13.8}]}, "structure": {"cell": {"a": 4.98, "b": 3.991, "c": 7.027}, "sites": [["Gd", "2e", 0.25, 0, 0.2792], ["Ni", "2b", 0, 0.5, 0], ["Ni", "2e", 0.25, 0, 0.9033], ["Hg", "2f", 0.25, 0.5, 0.6465]], "relaxed_in": "r²SCAN", "starting_structure": "a calculated one, made by putting other elements into a structure from the Materials Project or the Crystallography Open Database and relaxing it with the learned potential PET-OMat"}, "ground_state": {"method": "r²SCAN", "program": "dft", "energy_above_hull_meV_per_atom": 0}, "notes_on_the_results": {"notes": ["By their coarse meshes of k-points, the list's energies can be several meV off.", "The magnetic order is undecided, since the lowest states are too close to rank with confidence. One of them has a net moment of 7.1 μB per formula unit, and the values are for another. Spins are opposed in half of the Gd–Gd pairs at 3.99 Å and in none at 4.65 Å. The spins form (001) layers 3.1 to 3.9 Å apart, two up and two down.", "This is the lowest state found from 12 collinear starts. The list's distances and energies, per Gd, are from rougher runs with fewer k-points, on the structure relaxed from parallel spins. With the two compared states relaxed and with the full k-points, this state lies 1.4 meV per Gd below parallel spins. The list leaves out further states, from +14.3 up."]}}